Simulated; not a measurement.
{"formula": "Hg7P6Br4", "space_group": "P2_1/c", "property": "band gap", "method": {"name": "HSE06, without phonons or spin–orbit coupling, but for the values that name the coupling", "program": "dft", "known_error": "In our tests on 150 semiconductors to which it gave 1 to 4 eV, HSE06 missed the measured gap by 0.3 eV on average, and was up to about 1 eV too narrow in ionic ones."}, "notes": ["The change that spin–orbit coupling makes to the gap is from HSE06 made self-consistent with it.", "In our tests on 16 gaps under 4 eV, HSE06 with the coupling was 0.2 eV narrower than measured on average, and it can be 1 eV narrower in an ionic crystal."], "values": {"band_gap_eV": 2.34, "gap_type": "direct", "valence_top_at": "Γ", "conduction_bottom_at": "Γ", "least_direct_gap_eV": 2.34, "band_gap_with_spin_orbit_eV": 2.4, "least_direct_gap_with_spin_orbit_eV": 2.4}, "structure": {"cell": {"a": 8.384, "b": 8.199, "c": 14.389, "beta": 117.02}, "sites": [["Hg", "2a", 0, 0, 0], ["Hg", "4e", 0.0237, 0.1109, 0.2931], ["Hg", "4e", 0.2969, 0.6422, 0.0088], ["Hg", "4e", 0.4963, 0.5579, 0.3265], ["P", "4e", 0.258, 0.739, 0.7593], ["P", "4e", 0.2669, 0.6442, 0.6198], ["P", "4e", 0.314, 0.5211, 0.8577], ["Br", "4e", 0.1908, 0.1333, 0.6157], ["Br", "4e", 0.2715, 0.0975, 0.9176]], "relaxed_in": "r²SCAN", "starting_structure": "a calculated one from the Materials Cloud three-dimensional crystals database, as copied in the data set Massive Atomic Diversity"}, "ground_state": {"method": "r²SCAN", "program": "dft", "energy_above_hull_meV_per_atom": 0, "band_gap_eV": 1.88, "band_gap_with_spin_orbit_eV": 1.93, "magnetic_order": "none"}, "run_times": {"this_property": ["HSE06 single point with band energies (34 atoms, 12 k-points, bands at 5 k-points): 65 s on 32 vCPUs (AMD EPYC).", "HSE06 single point (34 atoms, 6 k-points): 22 s on 32 vCPUs (AMD EPYC).", "HSE06+SOC single point (34 atoms, 6 k-points): 1.9 min on 32 vCPUs (AMD EPYC).", "Together these used 1.8 vCPU-hours."]}}